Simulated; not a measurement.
{"reaction": "Cu(nacnac)(OH2) → Cu(nacnac) + H2O", "what": "Loss of OH2 from aqua(N,N'-dimethyl-2,4-pentanediiminato)copper as a neutral molecule, in the gas", "ligands": {"nacnac": "N,N'-dimethyl-2,4-pentanediiminato", "OH2": "aqua"}, "about": "Each species is calculated as one uncharged molecule in vacuum, in its lowest form found, whatever its form in a real solid, liquid or vapour. Molecules are chosen to fill series, and some have never been made.", "series": ["Loss of L from Cu(nacnac)L as a neutral molecule, in the gas", "Loss of OH2 from Cu(OH2)Z as a neutral molecule, in the gas"], "method": {"program": "The DFT code, in Gaussian basis sets, with all electrons and scalar relativity (X2C).", "structures": "Shapes, conformers and spins were searched with the learned potential OrbMol-v2. The lowest few of each spin were then relaxed in PBE0-D3(BJ), which also gave the harmonic vibrations. That used x2c-TZVPPall on C and H, and the energies' basis on other atoms.", "energies": "Single points on those structures, each with a search for lower electronic states, in x2c-TZVPPall (quadruple zeta from K on) with added diffuse functions, and with no counterpoise correction. Open shells are unrestricted, and so is a singlet where that lowers it. Each species has the spin that is lowest in ωB97M-V, which is the main method. ωB97M(2) is a double hybrid. Its second-order term can fail badly for a partly filled d shell, above all in the first row.", "CCSD(T)": "On restricted Hartree–Fock orbitals, in x2c-TZVPPall, plus MP2's change on going to x2c-QZVPPall with added diffuse functions. Hf to Hg instead have cc-pwCVTZ-PP and cc-pwCVQZ-PP, with core potentials. The valence is correlated, with any shells just under it, and the rest is frozen. It isn't extrapolated to a complete basis.", "thermal_terms": "An ideal gas at 1 bar, of rigid rotors with PBE0-D3(BJ)'s unscaled harmonic vibrations. The entropy of modes under about 100 cm⁻¹ is damped by Grimme's formula. Only one conformer counts, so entropies and free energies of floppy molecules are rough. All the methods share these terms, and the spin–orbit shift.", "charges_and_bond_orders": "Intrinsic charges and spin populations come from the DFT code's own form of intrinsic atomic orbitals, and bond orders are Wiberg–Mayer indices in similar orbitals.", "spin_orbit_coupling": "Only degenerate radicals' first-order lowering is counted, from their PBE0 orbitals, or for a free atom from the DFT code's built-in PBE atom."}, "check_against_measurements": "On 25 measured binding enthalpies of neutral ligands (mostly CO on transition metals, and amines and ethers on group 13), ωB97M-V is off by a mean of 13 kJ/mol (12%), and misses the marks that were set beforehand. Its changes between like molecules are 52% off, and 23 of the 27 clear ones have the right sign. The other methods' mean errors are PBE0-D3(BJ) 14% (a miss), r²SCAN-D4 17% (a miss), ωB97M(2) 27% (a miss), CCSD(T) 9.9% on 18. CCSD(T)'s leaves out 2 cases with a free Cu atom or opposed spins, withheld by a rule made after this check showed that such values can be far off.", "check_of_the_search": "Of 139 random reactions that were searched again, with 2.5 times the effort and other random starts, 0 of 263 species and 2 of 32 saddles came out over 4 kJ/mol lower. The largest fall in a barrier was 41 kJ/mol (13%). The reaction enthalpies moved by a mean of 0.1 kJ/mol (0.04%). That leaves out 1 whose repeat hadn't ended.", "products_less_reactants": {"enthalpy_at_298_K_kJ_per_mol": {"ωB97M-V": 29.8, "PBE0-D3(BJ)": 27.3, "r²SCAN-D4": 30.7, "ωB97M(2)": 27.5, "CCSD(T)": 25.7}, "agreement": "The 5 values agree on its sign. They span 5 kJ/mol, or 17% of ωB97M-V's.", "its_parts_kJ_per_mol": {"ωB97M-V electronic energy": 34.9, "spin–orbit shift": 0.0, "PBE0-D3(BJ) zero-point energy": -4.9, "heating to 298 K": -0.2}, "PBE0-D3(BJ)_entropy_at_298_K_J_per_mol_K": 109, "ωB97M-V_Gibbs_energy_at_1_bar_kJ_per_mol": {"298 K": -3, "500 K": -27, "700 K": -51}, "D3(BJ)_dispersion's_part_of_PBE0's_value_kJ_per_mol": 5.6}, "the_broken_bond_in_PBE0-D3(BJ)": {"ligand": "OH2", "distances_Å": {"Cu–O": 2.133}, "bond_order": 0.15, "relaxed_force_constant_N_per_m": 37, "ligand's_intrinsic_charge_e": 0.07, "ligand's_Bader_charge_e": 0.04, "electronic_energy_to_part_the_unrelaxed_fragments_kJ_per_mol": 43, "their_relaxation_afterwards_kJ_per_mol": {"the rest": -10, "the ligand": 0}}, "ceilings_on_the_rate": {"method": "A rough ceiling, as no path was searched: the equilibrium constant, times the rate at which the two products would rejoin if every collision of hard spheres 5 Å across did so, and at most kT/h. A barrier to rejoining, a change of spin or the need to line up makes the real rate lower, perhaps by powers of ten. It's the forward rate alone, in the high-pressure limit, so a small molecule at a reactor's pressure can be far slower, and a surface far faster. The rates aren't checked against measurements, and an error of 10 kJ/mol changes one 8-fold at 300 °C. The methods share their entropies, whose error can be tenfold too, and isn't in the spread.", "200 °C": {"log10_of_the_rate_per_s": {"ωB97M-V": 12.6, "PBE0-D3(BJ)": 12.9, "r²SCAN-D4": 12.5, "ωB97M(2)": 12.8, "CCSD(T)": 13.0}, "spread_across_methods_in_powers_of_ten": 0.5, "at the cap that kT/h sets": ["CCSD(T)"], "in_ωB97M-V": {"set_by": "the products' parting", "ΔH_kJ_per_mol": 27, "log10_of_the_prefactor_of_exp(−ΔH/RT)_per_s": 15.6}}, "300 °C": "In every method it's at the cap that kT/h sets, 10^13.1 per s, so the energies don't limit it.", "400 °C": "In every method it's at the cap that kT/h sets, 10^13.1 per s, so the energies don't limit it."}, "species": [{"species": "Cu(nacnac)(OH2)", "name": "aqua(N,N'-dimethyl-2,4-pentanediiminato)copper", "formula": "C7H15CuN2O", "spin": "singlet", "starts_relaxed": {"by the learned potential": 48, "by DFT, until clearly higher": 4}, "in_PBE0-D3(BJ)": {"bonds_to_the_centre": [{"ligand": "nacnac", "count": 1, "binds": "by 2 of its 2 possible donor atoms", "distances_Å": {"Cu–N": [1.89, 1.898]}, "sum_of_those_bonds'_orders": 0.68, "ligand's_intrinsic_charge_e": -0.72}, {"ligand": "OH2", "count": 1, "distances_Å": {"Cu–O": 2.133}, "bond_order": 0.15, "relaxed_force_constant_N_per_m": 37, "ligand's_intrinsic_charge_e": 0.07}], "angles_degrees": {"N–Cu–N": [110], "N–Cu–O": [123, 128]}, "centre's_charge_e": {"intrinsic": 0.65, "Bader": 0.6}, "dipole_moment_D": 3.68, "highest_filled_level_eV": -4.71, "orbital_gap_eV": 3.74, "zero_point_energy_kJ_per_mol": 570.2, "entropy_at_298_K_J_per_mol_K": 519, "strongest_harmonic_infrared_bands_[cm⁻¹,km/mol]": [[1423, 250], [1538, 478], [1570, 221], [1599, 193], [2989, 239]], "atoms_Å": "Cu 0.000 0.000 0.000; C 1.237 -3.892 0.778; C 1.141 -2.413 0.507; N -0.052 -1.869 0.324; C -1.215 -2.723 0.383; C 2.365 -1.717 0.469; C 2.676 -0.364 0.235; C 4.143 -0.017 0.263; N 1.795 0.594 -0.004; C 2.279 1.935 -0.235; H 0.822 -4.470 -0.051; H 0.668 -4.167 1.670; H 2.270 -4.198 0.924; H -1.188 -3.533 -0.357; H -1.350 -3.189 1.368; H -2.108 -2.132 0.178; H 3.229 -2.342 0.646; H 4.468 0.391 -0.698; H 4.749 -0.892 0.484; H 4.352 0.746 1.017; H 2.962 1.999 -1.092; H 2.809 2.350 0.633; H 1.436 2.592 -0.446; O -1.760 1.185 -0.216; H -2.494 0.827 0.287; H -1.638 2.082 0.102"}}, {"species": "Cu(nacnac)", "name": "(N,N'-dimethyl-2,4-pentanediiminato)copper", "formula": "C7H13CuN2", "spin": "singlet", "spins_tried": ["singlet", "triplet"], "starts_relaxed": {"by the learned potential": 30, "by DFT, until clearly higher": 2}, "in_PBE0-D3(BJ)": {"bonds_to_the_centre": [{"ligand": "nacnac", "count": 1, "binds": "by 2 of its 2 possible donor atoms", "distances_Å": {"Cu–N": [1.844, 1.844]}, "sum_of_those_bonds'_orders": 0.78, "ligand's_intrinsic_charge_e": -0.63}], "angles_degrees": {"N–Cu–N": [121]}, "centre's_charge_e": {"intrinsic": 0.63, "Bader": 0.57}, "dipole_moment_D": 0.06, "highest_filled_level_eV": -5.25, "orbital_gap_eV": 4.65, "zero_point_energy_kJ_per_mol": 508.7, "entropy_at_298_K_J_per_mol_K": 439, "strongest_harmonic_infrared_bands_[cm⁻¹,km/mol]": [[1423, 343], [1466, 114], [1525, 462], [1578, 174], [3004, 186]], "atoms_Å": "Cu 0.000 0.000 0.000; C 2.322 -3.266 -0.296; C 1.649 -1.921 -0.370; N 0.532 -1.735 0.327; C 0.001 -2.812 1.128; C 2.284 -0.961 -1.193; C 2.008 0.382 -1.539; C 2.992 1.030 -2.477; N 0.975 1.101 -1.113; C 0.823 2.468 -1.553; H 3.222 -3.290 -0.906; H 2.598 -3.509 0.734; H 1.652 -4.058 -0.639; H -0.253 -3.693 0.528; H -0.909 -2.476 1.620; H 0.700 -3.136 1.908; H 3.182 -1.339 -1.662; H 3.786 0.341 -2.751; H 2.496 1.366 -3.391; H 3.444 1.914 -2.019; H 0.716 2.547 -2.641; H -0.072 2.892 -1.103; H 1.672 3.097 -1.261"}}, {"species": "H2O", "name": "water", "formula": "H2O", "smiles": "O", "spin": "singlet"}], "run_times": ["search over shapes, conformers and spins, with the learned potential OrbMol-v2, 3 runs (3 to 26 atoms): 13 to 244 s each on 4 vCPUs (AMD EPYC, Intel Xeon).", "PBE0-D3(BJ) relaxations and vibrations, in the DFT code (26 atoms): 415 s on 16 vCPUs (AMD EPYC).", "single points in four functionals, with PBE0's charges and bond orders, in the DFT code (26 atoms): 186 s on 16 vCPUs (AMD EPYC).", "PBE0-D3(BJ) relaxations and vibrations, in the DFT code (23 atoms): 264 s on 8 vCPUs (AMD EPYC).", "single points in four functionals, with PBE0's charges and bond orders, in the DFT code (23 atoms): 168 s on 8 vCPUs (AMD EPYC).", "PBE0-D3(BJ) relaxations and vibrations, in the DFT code (3 atoms): 7 s on 4 vCPUs (AMD EPYC).", "single points in four functionals, with PBE0's charges and bond orders, in the DFT code (3 atoms): 13 s on 4 vCPUs (AMD EPYC).", "CCSD(T) in a triple-zeta basis, and MP2 in a quadruple-zeta one, in the DFT code, 2 runs (23 to 26 atoms): 33 to 41 s each on one H200.", "CCSD(T) in a triple-zeta basis, and MP2 in a quadruple-zeta one, in the DFT code (3 atoms): 3 s on 4 vCPUs (AMD EPYC).", "PBE0-D3(BJ) single points of the two unrelaxed fragments, in the DFT code (23 atoms): 50 s on 8 vCPUs (AMD EPYC)."]}